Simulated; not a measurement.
{"formula": "Fe7Co", "space_group": "R-3m", "property": "surface energy and work function", "of": {"face": "(1 1 -2 0)", "termination": "Fe7Co, with Fe7Co at 2.02 Å beneath it as cut"}, "method": {"name": "r²SCAN on a slab", "program": "dft", "known_error": "In our r²SCAN tests on four faces of Fe and Ni, work functions were 0.25 to 1.0 eV too low, and Fe's mean surface energy matched measurement; other magnets' are untested."}, "notes": ["The slab was started in the crystal's magnetic order, and no other was tried at the face.", "The surface stress is rough: in our test on one face of a metal, it went from 0.8 to 1.9 N/m with the mesh and the thickness.", "The moments are sizes, for each element's outermost atoms, however deep those lie. Each is within a sphere whose radius is about 0.4 of its atom's shortest bond, so a change in that bond at the face changes the value by that alone.", "The cut breaks 52.2 Fe–Fe (2.45 to 2.88 Å) and 17.4 Fe–Co (2.46 to 2.87 Å) bonds per nm², for the two new faces together.", "The slab is bare and stoichiometric. A learned potential (PET-OMat) chose its cut and starting positions, from which r²SCAN relaxed it. A reconstruction may have been missed, and no other thickness was tried.", "The remaining notes are on the crystal's structure and ground state.", "r²SCAN puts the magnetic metals Cr, Fe and Co too low in energy beside many of their compounds, so one that has been made can seem unstable, most of all where that element is among its competing phases.", "r²SCAN can give a metal moments that are too large, or that the real one lacks, and can choose the wrong order."], "values": {"surface_energy_J_per_m2": 2.57, "work_function_eV": 4.9, "tensile_surface_stress_averaged_over_directions_N_per_m": 2.0, "outer_atoms_move_out_from_slab_middle_A": {"Fe": -0.01, "Co": -0.11}, "moment_within_spheres_of_topmost_atoms_μB": {"Fe": 2.97, "Co": 1.95}, "their_moment_within_spheres_in_the_crystal_μB": {"Fe": 2.8, "Co": 1.94}}, "structure": {"cell": {"a": 4.032, "c": 19.74}, "sites": [["Fe", "3a", 0, 0, 0], ["Fe", "6c", 0, 0, 0.1263], ["Fe", "6c", 0, 0, 0.2515], ["Fe", "6c", 0, 0, 0.3763], ["Co", "3b", 0, 0, 0.5]], "relaxed_in": "r²SCAN", "starting_structure": "a calculated one from the Alexandria database", "slab": {"atoms": 48, "thickness_A": 12.1, "surface_cell": {"a": 6.98, "b": 6.98, "gamma": 109.5}}}, "ground_state": {"method": "r²SCAN", "program": "dft", "energy_above_hull_meV_per_atom": 7, "magnetic_order": "ferromagnetic"}, "run_times": {"this_property": ["The learned potential PET-OMat, first guess at the structure, which DFT may not use (8 atoms): 13 s on 4 vCPUs (AMD EPYC).", "The learned potential PET-OMat, screening and relaxations of candidate slabs, 3 runs (at most 96 atoms): from 39 s (1 face) to 2.8 min (15 faces) on 16 vCPUs (AMD EPYC), summing to 4.2 min.", "r²SCAN relaxation in a fixed cell, 4 runs (spin-polarised, cell with vacuum): from 29 s (16 atoms, 81 k-points, 5 steps) to 3.5 min (48 atoms, 36 k-points, 4 steps) on 16 vCPUs (AMD EPYC), summing to 8.0 min.", "r²SCAN single point, 8 runs (spin-polarised): from 25 s (8 atoms, 1,960 k-points) to 3.6 min (48 atoms, 64 k-points, cell with vacuum) on 16 vCPUs (AMD EPYC), summing to 15 min.", "Together these used 7.2 vCPU-hours.", "These runs were for 4 cuts of its faces together."]}}